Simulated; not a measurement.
{"formula": "Mn3Rh4Al", "space_group": "Pmmm", "property": "magnetocrystalline anisotropy and orbital moments", "method": {"name": "r²SCAN with spin–orbit coupling, in the projected form, by second variation, summed by tetrahedra", "program": "dft", "known_error": "On 20 ferromagnetic metals in our tests, given their measured structures and orders, it had the measured easy direction for 16 and the anisotropy constant within a factor of two for 10, but another order can reverse its sign. r²SCAN has no unique form for spins that can tilt. On 60 random magnets with small cells, in the DFT code but with smearing, older PAW data and coarser k-meshes, the spin–orbit part in its multicollinear form, which we trust less, differed from the projected form's by a median of 21%, and had the other sign for 6. In the projected form, second variation came within 10% of self-consistent runs for 56 of the 58 of those that had both."}, "notes": ["These values belong to the calculated collinear order, which may well not be the real one, and another order would have others.", "The anisotropy is for 0 K, and includes the dipolar energy. We haven't tested the orbital moments against measurements.", "The remaining notes are on the crystal's structure and ground state.", "r²SCAN can give a metal moments that are too large, or that the real one lacks, and can choose the wrong order.", "r²SCAN's large moments on Mn made several metals' volumes over 5% too large in our tests."], "structure": {"cell": {"a": 3.037, "b": 4.248, "c": 8.54}, "sites": [["Mn", "1a", 0, 0, 0], ["Mn", "2r", 0, 0.5, 0.2487], ["Rh", "1f", 0.5, 0.5, 0], ["Rh", "1h", 0.5, 0.5, 0.5], ["Rh", "2s", 0.5, 0, 0.2579], ["Al", "1c", 0, 0, 0.5]], "relaxed_in": "r²SCAN", "starting_structure": "a calculated one from the Alexandria database"}, "values": {"anisotropy_constant_MJ_per_m3": 0.22, "anisotropy_energy_meV_per_magnetic_atom": 0.05, "easy_axis": "a", "hard_axis": "b", "direction_is_clear_of_the_k_point_error": true, "orbital_moments_μB": {"spins along a": {"Mn1": 0.018, "Mn2": 0.019, "Rh1": 0.007, "Rh3": 0.011}, "spins along c": {"Mn1": 0.019, "Mn2": 0.019, "Rh1": 0.005, "Rh3": 0.004}}}, "ground_state": {"method": "r²SCAN", "program": "dft", "energy_above_hull_meV_per_atom": 0, "magnetic_order": "antiferromagnetic"}, "notes_on_the_results": {"notes": ["In the calculated order, spins are parallel out to 4.27 Å, and opposed in all of the Mn2–Mn2 pairs at 4.29 Å and in none at 5.22 Å. An element's sites are numbered as they come in the structure. The real crystal's pattern can be another.", "Spin–orbit coupling is added to the collinear state by second variation. In r²SCAN the spin moments within atomic spheres are Mn1 ±3.88, Mn2 ±3.81, Rh1 ±0.60, Rh3 ±0.41 μB. The magnetic atoms are taken to be those of Mn1 and Mn2.", "The easiest direction is a. Spins along c cost 0.050 meV per magnetic atom more, and along b, the hardest, 0.093. The barrier between the first two is K = 0.217 MJ/m³, to within about 0.067 from the k-points and how they are summed.", "In meV per magnetic atom, the energy along c less that along a is made of −0.176 from spin–orbit coupling in second variation with smearing, +0.007 from removing the smearing and +0.218 from the dipolar fields between the atoms (without a sample's shape). Half the change in each element's spin–orbit energy is Mn +0.051, Rh −0.219, Al +0.000. That splits what two elements cause together equally between them, and would add up to the first part if second order were exact.", "Orbital moments are means over a site's atoms, projected on orthogonalised (Löwdin) atomic orbitals, in second variation, and positive where parallel to the atom's spin.", "The dipolar part is summed over the spin density of the run without spin–orbit coupling. It leaves out each atom's field on itself, taking an atom to be all the points that lie nearest to it.", "In its projected form, r²SCAN sees the spin density only along the direction that is being tested, so a tilt of the spins away from that direction has no exchange field.", "The finest k-mesh has 1,600 points. The directions' energies are summed on it by tetrahedra, which have no smearing but converge more slowly with the k-mesh. The density, the spin and orbital moments and the elements' shares have a Gaussian smearing of 0.1 eV. The PAW data and the cutoff, of 528 eV, are the defaults of the DFT code."]}, "run_times": {"this_property": ["r²SCAN single point (16 atoms, 200 k-points, spin-polarised): 25 s on 8 vCPUs (Intel Xeon).", "NumPy and SciPy, dipolar sum over the spin density: 6 s on 8 vCPUs (Intel Xeon).", "r²SCAN single point with force-theorem magnetic anisotropy, continued from the converged state (16 atoms, 200 k-points, 1,600-point k-mesh for the non-self-consistent bands, spin-polarised): 4.7 min on 8 vCPUs (Intel Xeon).", "Together these used 42 vCPU-minutes."]}}